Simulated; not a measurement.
{"formula": "V4W2Al3", "space_group": "P-1", "property": "relaxed structure and formation energy", "method": {"name": "r²SCAN", "program": "dft", "known_error": "On alloys and other crystals with few anions or none in our tests, it missed measured formation enthalpies by 0.05 eV per atom and volumes by 1.5% on average. Its competing phases and elements may have used any of our builds. Put on one zero, their energies agreed within 0.13 meV per atom in nine of ten, but about one magnetic run in fifty ended in another state."}, "notes": ["A learned potential took the relaxation's first steps, and DFT finished it. No distortion of lower symmetry was looked for, except any that an order of spins or orbitals brings, so the crystal may be unstable against one.", "In our tests the cohesive energies of 22 transition metals missed by 0.4 eV per atom on average, and a compound carries its elements' errors in proportion.", "The states at the Fermi level are averaged over about 0.1 eV.", "A label such as V1 counts that element's sites, in the structure's order.", "The formation energy is relative to bcc V, bcc W and fcc Al.", "Our list of phases has no other structure of this formula, so none was compared."], "structure": {"cell": {"a": 2.642, "b": 6.754, "c": 7.459, "alpha": 100.59, "beta": 91.08, "gamma": 95.53}, "sites": [["V", "2i", 0.3873, 0.9953, 0.667], ["V", "2i", 0.4618, 0.3386, 0.2228], ["W", "2i", 0.2422, 0.6683, 0.1123], ["Al", "1a", 0, 0, 0], ["Al", "2i", 0.0819, 0.3159, 0.5509]], "relaxed_in": "r²SCAN", "before_relaxation": {"source": "a calculated one from the Alexandria database", "space_group": "P-1", "cell": {"a": 2.663, "b": 6.782, "c": 7.493, "alpha": 100.67, "beta": 91.12, "gamma": 95.67}, "sites": [["V", "2i", 0.3868, 0.9947, 0.6672], ["V", "2i", 0.4628, 0.3377, 0.2234], ["W", "2i", 0.24, 0.668, 0.1121], ["Al", "1a", 0, 0, 0], ["Al", "2i", 0.0846, 0.3158, 0.5512]]}}, "values": {"formation_energy_eV_per_atom": -0.165, "energy_above_hull_meV_per_atom": 104, "cohesive_energy_eV_per_atom": 5.21, "band_gap_eV": 0.0, "states_at_fermi_level_per_eV_per_atom": 0.54, "unenhanced_sommerfeld_coefficient_mJ_per_K2_per_mol_of_atoms": 1.27, "density_g_per_cm3": 8.32, "volume_Å3_per_atom": 14.46, "magnetic_order": "none", "formation_energy_with_spin_orbit_eV_per_atom": -0.159, "band_gap_with_spin_orbit_eV": 0.0, "states_at_fermi_level_with_spin_orbit_per_eV_per_atom": 0.54, "dimensions_of_bonding": 3, "is_polar": false, "nearest_neighbours_Å": {"V–V": 2.58, "V–Al": 2.6, "V–W": 2.62, "Al–Al": 2.64}, "neighbours": {"V1": "6 V (4 at 2.58 to 2.64 and 2 at 3.21 to 3.25 Å), 6 Al at 2.60 to 2.96 Å and 2 W at 2.64 and 3.18 Å", "V2": "4 V (1 at 2.60, 2 at 2.64 and 1 at 3.25 Å), 4 W (2 at 2.62 to 2.63 and 2 at 3.08 to 3.12 Å) and 6 Al at 2.69 to 3.11 Å", "W": "6 V (3 at 2.62 to 2.64 and 3 at 3.08 to 3.18 Å), 4 W (2 at 2.64, 1 at 2.75 and 1 at 3.02 Å) and 4 Al (2 at 2.66, 1 at 3.03 and 1 at 3.10 Å)", "Al1": "2 Al at 2.64 Å, 4 W (2 at 2.66 and 2 at 3.10 Å) and 8 V at 2.70 to 3.06 Å", "Al2": "8 V at 2.60 to 3.11 Å, 3 Al (2 at 2.64 and 1 at 2.80 Å) and 2 W at 2.66 and 3.03 Å"}, "lowest_mixture_of_other_formulas": [{"formula": "VAl", "space_group": "P2_1/m", "share_of_atoms": 0.63, "formation_energy_eV_per_atom": -0.351, "structure_is_from": "OQMD"}, {"formula": "VW3", "space_group": "Fm-3m", "share_of_atoms": 0.296, "formation_energy_eV_per_atom": -0.092, "structure_is_from": "the Materials Project"}, {"formula": "V3Al", "space_group": "Fm-3m", "share_of_atoms": 0.074, "formation_energy_eV_per_atom": -0.278, "structure_is_from": "our own calculations"}], "energy_above_that_mixture_meV_per_atom": 104}, "notes_on_the_results": {"notes": ["The values with spin–orbit coupling rest on a further run, with no atom moved. All the others leave it out. The coupling's change in the states at the Fermi level is only rough, above all near a band's edge, since its tetrahedra aren't corrected for the bands' curvature.", "The hull is built from a list of measured and predicted phases of these elements, in the same method. Most of those were relaxed by a learned potential and then loosely by DFT, which in a few left the potential's cell as it was. Where a further search of such a phase's structure and magnetic order ended lower and lowers the hull, that result counts.", "No lower state came from starting with parallel or opposed spins."]}, "run_times": {"relaxation_and_ground_state": ["The learned potential PET-OMat, first guess at the structure, which DFT may not use (9 atoms): 10 s on 4 vCPUs (AMD EPYC).", "r²SCAN single point (9 atoms, 81 k-points, spin-polarised): 25 s on 4 vCPUs (Intel Xeon).", "r²SCAN single point, 13 runs: from 5 s (9 atoms, 288 k-points, light settings) to 35 s (18 atoms, 150 k-points, spin-polarised, light settings) on 16 vCPUs (AMD EPYC), summing to 3.0 min.", "r²SCAN relaxation (9 atoms, 320 k-points, 6 steps): 15 s on 16 vCPUs (AMD EPYC).", "r²SCAN single point with band energies (9 atoms, 390 k-points, bands at 930 k-points): 17 s on 16 vCPUs (AMD EPYC).", "r²SCAN single point with density of states (9 atoms, 144 k-points, 1,152-point k-mesh for the density of states): 10 s on 16 vCPUs (AMD EPYC).", "r²SCAN+SOC single point with density of states (9 atoms, 144 k-points, 1,152-point k-mesh for the density of states): 35 s on 16 vCPUs (AMD EPYC).", "Together these used 72 vCPU-minutes."]}}